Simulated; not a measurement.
{"formula": "CuNiP2O7", "space_group": "C2", "property": "magnetic ordering temperature, exchange couplings and magnons", "method": {"name": "r²SCAN+U (U = 3 eV on Cu and 2.4 eV on Ni) fit to collinear orders' energies, with a classical Monte Carlo", "program": "The DFT code and UppASD 6.0.2", "known_error": "On oxides and fluorides with a U it was mostly too low, and came within a quarter of the measured ordering temperature for 7 of 9 in our first test but only 1 of 11 in a second, where it gave 0.1 to 2 times the measured one, and it was far too high for a ferromagnetic iodide."}, "notes": ["The couplings are from the energies of collinear orders, with the relaxed crystal held. 25 runs were made, in cells of up to 22 atoms. The k-meshes have 40 to 80 points.", "The magnons are from linear spin-wave theory without anisotropy.", "Without a U, this fit gave KCuF₃ five times its measured temperature, so with spins on Cu its temperatures may be far too high.", "The Curie–Weiss temperature is much rougher than an ordering temperature, and can have the wrong sign where couplings compete.", "A coupling's neighbours are the number of such pairs that an atom of its first site has, on average.", "With a U the couplings and magnons may still be too strong. Classical spins order too low, which can hide that in the temperature.", "The remaining notes are on the crystal's structure and ground state.", "In our tests on ten oxides and oxychlorides of divalent Cu, the gap in r²SCAN with a U missed measured ones by 0.4 eV on average, and was from 1.0 too narrow to 0.4 too wide.", "r²SCAN+U can choose the wrong magnetic order, or give one to a crystal that really has none.", "Where Cu is beyond divalent, the gap and the moments can be false: r²SCAN with a U gave both to LaCuO₃, whose films are paramagnetic metals (Wang et al., arXiv:2504.07369, 2025)."], "caution": "The crystal's structure or ground state is in some doubt; see the notes after the results.", "values": {"neel_temperature_K": 30, "mean_field_temperature_K": 39, "curie_weiss_temperature_K": -29, "model_keeps_the_order": true, "magnon_bandwidth_meV": 20, "fastest_magnon_speed_km_per_s": 5.6, "slowest_magnon_speed_km_per_s": 2.8, "mean_spins_with_what_they_induce_μB": {"Cu": 1.0, "Ni": 2.0}, "chief_couplings": [{"pair": "Cu–Ni", "distance_Å": 3.07, "neighbours": 1, "spins": "opposed", "J_meV": -1.12}, {"pair": "Cu–Ni", "distance_Å": 3.45, "neighbours": 2, "spins": "opposed", "J_meV": -1.6}, {"pair": "Cu–Ni", "distance_Å": 4.9, "neighbours": 2, "spins": "parallel", "J_meV": 0.19}, {"pair": "Cu–Ni", "distance_Å": 5.13, "neighbours": 1, "spins": "opposed", "J_meV": -2.12}, {"pair": "Cu–Ni", "distance_Å": 5.45, "neighbours": 2, "spins": "parallel", "J_meV": 0.13}, {"pair": "Ni–Ni", "distance_Å": 5.26, "neighbours": 4, "spins": "parallel", "J_meV": 0.03}, {"pair": "Ni–Ni", "distance_Å": 6.31, "neighbours": 4, "spins": "opposed", "J_meV": -0.7}, {"pair": "Ni–Ni", "distance_Å": 6.58, "neighbours": 2, "spins": "parallel", "J_meV": -0.05}, {"pair": "Cu–Cu", "distance_Å": 6.31, "neighbours": 4, "spins": "opposed", "J_meV": -0.73}]}, "structure": {"cell": {"a": 6.576, "b": 8.204, "c": 4.506, "beta": 105.92}, "sites": [["Cu", "2a", 0, 0, 0], ["Ni", "2a", 0, 0.3745, 0], ["P", "4c", 0.2091, 0.6987, 0.4075], ["O", "2b", 0, 0.7406, 0.5], ["O", "4c", 0.1207, 0.1874, 0.2823], ["O", "4c", 0.1956, 0.5411, 0.2362], ["O", "4c", 0.2318, 0.8477, 0.212]], "relaxed_in": "r²SCAN+U (U = 3 eV on Cu and 2.4 eV on Ni)", "starting_structure": "a calculated one from the Open Quantum Materials Database"}, "ground_state": {"method": "r²SCAN+U", "program": "dft", "energy_above_hull_meV_per_atom": 18, "magnetic_order": "antiferromagnetic"}, "notes_on_the_results": {"notes": ["They are fitted to E = −Σ J e·e over pairs of unit vectors, so a positive J favours parallel spins. There are 16 couplings, out to 6.9 Å, which take in those of longer bonds. Of the couplings, 7 are too small to tell from none, and taken as none. The fit has no separate term for one bond within that reach. The fit misses the energies by 0.03 meV per spin, where those energies span 9.3 meV per spin.", "All of one atom's couplings add up to: Cu +10.0, Ni +9.93 meV. In such a sum each counts as positive where it favours this order. In the model, parallel spins lie 9.3 meV per spin above this order, with the structure held.", "In the model this order is stable against every small turn, so no spiral, canting or other order lies lower.", "With the same couplings, quantum spins that all had one S would have mean-field and Curie–Weiss temperatures (S + 1)/S times as large as these classical ones. But the model's moments differ in size, and if the real spins do too, no such factor holds.", "The remaining notes are on the crystal's structure and ground state.", "The crystal lies 18 meV per atom above another structure of this formula, one built by analogy with a form of CuZnP₂O₇, in space group P-1."]}, "run_times": {"this_property": ["r²SCAN+U single point, 17 runs (spin-polarised): from 15 s (11 atoms, 80 k-points) to 68 s (22 atoms, 45 k-points) on 4 vCPUs (AMD EPYC), summing to 11 min.", "r²SCAN+U single point, 8 runs (22 atoms, spin-polarised): from 14 s (40 k-points) to 18 s (48 k-points) on 16 vCPUs (AMD EPYC), summing to 2.2 min.", "UppASD, classical Heisenberg Monte Carlo temperature scan with the model's ground state and spin waves (4 spins and 30 couplings per cell, supercells of some thousands of spins): 15 s on 16 vCPUs (Intel Xeon).", "Together these used 85 vCPU-minutes."]}}